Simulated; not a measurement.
{"formula": "KNdP4O12", "space_group": "P2_1", "property": "electric field gradients and quadrupole couplings", "method": {"name": "r²SCAN", "program": "our DFT code", "known_error": "In our tests on 74 crystals, 83 quadrupole couplings of various elements lay typically 10% from the measured ones, and within 25% four times in five, though small ones can be far off."}, "notes": ["The gradients are for atoms at rest. Vzz is the tensor's principal value of largest size. A coupling is the size of eQVzz/h, for the isotope's tabulated quadrupole moment Q (Stone, IAEA, INDC(NDS)-0833, 2021). A site's number counts its element's sites in the structure's order.", "Any hyperfine field from the 4f moments of Nd is left out.", "The remaining notes are on the crystal's structure and ground state.", "Nd is calculated as trivalent, with its 4f electrons held in the core, so their moment and levels are left out. Its PAW file is pslibrary's, regenerated with an added f projector that was set by agreement with VASP.", "The gap in r²SCAN is usually too narrow, but the 4f levels that are left out, above all Pr's and Tb's, can really lie inside a wide gap, and make the real one narrower still."], "caution": "Some of these results are doubtful; see the notes after them.", "structure": {"cell": {"a": 7.301, "b": 8.473, "c": 8.022, "beta": 91.95}, "sites": [["K", "2a", 0.2305, 0.0117, 0.2798], ["Nd", "2a", 0.2649, 0.6967, 0.7572], ["P", "2a", 0.0659, 0.0732, 0.901], ["P", "2a", 0.121, 0.4435, 0.3973], ["P", "2a", 0.3979, 0.2755, 0.8963], ["P", "2a", 0.501, 0.5486, 0.3803], ["O", "2a", 0.0365, 0.2896, 0.3501], ["O", "2a", 0.0424, 0.5793, 0.2753], ["O", "2a", 0.0648, 0.604, 0.9641], ["O", "2a", 0.1099, 0.501, 0.5716], ["O", "2a", 0.1841, 0.9316, 0.9258], ["O", "2a", 0.1871, 0.228, 0.874], ["O", "2a", 0.331, 0.9488, 0.6127], ["O", "2a", 0.3298, 0.4353, 0.3448], ["O", "2a", 0.4162, 0.4356, 0.823], ["O", "2a", 0.4622, 0.2458, 0.0718], ["O", "2a", 0.4696, 0.6499, 0.5285], ["O", "2a", 0.4914, 0.652, 0.2144]], "relaxed_in": "r²SCAN", "starting_structure": "a measured one from the Crystallography Open Database"}, "values": {"sites": {"K": {"Vzz_1e21_V_per_m2": 2.21, "asymmetry": 0.66, "Vzz_axis": "at 74° to its shortest bond (to O)", "isotope": "39K", "quadrupole_coupling_size_MHz": 3.23, "highest_NQR_line_MHz": 1.73}, "Nd": {"Vzz_1e21_V_per_m2": null}, "P1": {"Vzz_1e21_V_per_m2": -6.73, "asymmetry": 0.5}, "P2": {"Vzz_1e21_V_per_m2": -7.72, "asymmetry": 0.58}, "P3": {"Vzz_1e21_V_per_m2": -7.93, "asymmetry": 0.71}, "P4": {"Vzz_1e21_V_per_m2": -7.0, "asymmetry": 0.45}, "O1": {"Vzz_1e21_V_per_m2": 8.27, "asymmetry": 0.22, "isotope": "17O", "quadrupole_coupling_size_MHz": 5.12, "highest_NQR_line_MHz": 1.52}, "O2": {"Vzz_1e21_V_per_m2": 13.4, "asymmetry": 0.45, "isotope": "17O", "quadrupole_coupling_size_MHz": 8.29, "highest_NQR_line_MHz": 2.4}, "O3": {"Vzz_1e21_V_per_m2": 8.79, "asymmetry": 0.23, "isotope": "17O", "quadrupole_coupling_size_MHz": 5.44, "highest_NQR_line_MHz": 1.62}, "O4": {"Vzz_1e21_V_per_m2": 8.55, "asymmetry": 0.18, "isotope": "17O", "quadrupole_coupling_size_MHz": 5.29, "highest_NQR_line_MHz": 1.58}, "O5": {"Vzz_1e21_V_per_m2": 8.48, "asymmetry": 0.42, "isotope": "17O", "quadrupole_coupling_size_MHz": 5.25, "highest_NQR_line_MHz": 1.52}, "O6": {"Vzz_1e21_V_per_m2": 13.9, "asymmetry": 0.31, "isotope": "17O", "quadrupole_coupling_size_MHz": 8.6, "highest_NQR_line_MHz": 2.53}, "O7": {"Vzz_1e21_V_per_m2": 8.4, "asymmetry": 0.24, "isotope": "17O", "quadrupole_coupling_size_MHz": 5.2, "highest_NQR_line_MHz": 1.54}, "O8": {"Vzz_1e21_V_per_m2": 13.6, "asymmetry": 0.37, "isotope": "17O", "quadrupole_coupling_size_MHz": 8.41, "highest_NQR_line_MHz": 2.46}, "O9": {"Vzz_1e21_V_per_m2": 8.8, "asymmetry": 0.23, "isotope": "17O", "quadrupole_coupling_size_MHz": 5.45, "highest_NQR_line_MHz": 1.62}, "O10": {"Vzz_1e21_V_per_m2": 8.8, "asymmetry": 0.24, "isotope": "17O", "quadrupole_coupling_size_MHz": 5.45, "highest_NQR_line_MHz": 1.62}, "O11": {"Vzz_1e21_V_per_m2": 8.26, "asymmetry": 0.13, "isotope": "17O", "quadrupole_coupling_size_MHz": 5.11, "highest_NQR_line_MHz": 1.53}, "O12": {"Vzz_1e21_V_per_m2": 14.5, "asymmetry": 0.32, "isotope": "17O", "quadrupole_coupling_size_MHz": 8.95, "highest_NQR_line_MHz": 2.64}}}, "ground_state": {"method": "r²SCAN", "program": "our DFT code", "energy_above_hull_meV_per_atom": 0, "magnetic_order_without_4f_moments": "none"}, "notes_on_the_results": {"notes": ["In 10²¹ V/m², Vzz comes out as +4.68 (asymmetry 0.88) at Nd. That isn't given as a value, since the 4f electrons are frozen as a round shell, which leaves out their own gradient.", "Where the asymmetry is near 1, Vzz's sign and axis say little."]}, "run_times": {"this_property": ["Our DFT code, r²SCAN single point with electric field gradients (36 atoms, 90 k-points): 28 s on 16 vCPUs (AMD EPYC)."]}}